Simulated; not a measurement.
{"formula": "BaAuAl2", "space_group": "Cmcm", "property": "Mössbauer parameters", "of": {"nucleus": "197Au"}, "method": {"name": "r²SCAN", "program": "dft", "known_error": "Those of linear gold(I) were 11 to 38% too small, and those of square-planar gold(III) up to 1.9 mm/s off, most of all where the measured one is near zero."}, "notes": ["Spin–orbit coupling is left out, which can move the gradients at and beside Au. In our tests it moved some heavy elements' by next to nothing, and Bi's in Bi₂Se₃ by over half.", "The line was fitted to shifts from −1.47 to +2.45 mm/s, so one outside that range may be further off."], "structure": {"cell": {"a": 4.327, "b": 12.662, "c": 7.417}, "sites": [["Ba", "4c", 0, 0.046, 0.25], ["Au", "4c", 0, 0.7742, 0.25], ["Al", "8f", 0, 0.3174, 0.0635]], "relaxed_in": "r²SCAN", "starting_structure": "a calculated one from the Alexandria database"}, "values": {"sites": {"Au": {"isomer_shift_mm_per_s": null, "quadrupole_splitting_mm_per_s": 1.8, "Vzz_1e21_V_per_m2": 15.6, "asymmetry": 0.74, "Vzz_axis": "along b"}}}, "ground_state": {"method": "r²SCAN", "program": "dft", "energy_above_hull_meV_per_atom": 0, "magnetic_order": "none"}, "notes_on_the_results": {"notes": ["The parameters are for atoms at rest. Velocities are for the γ ray of 77.3 keV. The splitting has the sign of eQVzz, for the ground level's tabulated quadrupole moment Q of +547 mb (Stone, IAEA, INDC(NDS)-0833, 2021).", "At Au the isomer shift comes out as +4.94 mm/s.", "By Löwdin's projections in the DFT code, Au's d orbitals hold 9.53 electrons, and dxy + dx²−y² − (dxz + dyz)/2 − dz² is −0.08, with z along the axis of Vzz. These counts move charge from anions to cations, so they compare only between sites with like neighbours, and to about 0.03 electron. A positive imbalance makes Vzz more positive, but uneven p orbitals, which aren't counted, often outweigh it.", "The isomer shift is against a source in Pt, from the density at the nucleus by a straight line that is fitted to the measured shifts of 12 sites. It misses those by nearly a fifth of their range, so the shift isn't given as a value."]}, "run_times": {"this_property": ["r²SCAN single point with electric field gradients (8 atoms, 1,920 k-points): 1.7 min on 4 vCPUs (Intel Xeon).", "r²SCAN single point with electric field gradients on a coarser k-mesh as a check (8 atoms, 900 k-points): 40 s on 4 vCPUs (Intel Xeon).", "r²SCAN single point (8 atoms, 432 k-points): 24 s on 4 vCPUs (AMD EPYC).", "Together these used 11 vCPU-minutes."]}}